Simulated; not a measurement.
{"formula": "Sr3SbN", "space_group": "Pm-3m", "property": "Seebeck coefficient against doping and temperature", "of": {"carriers": "holes"}, "method": {"name": "Boltzmann equation at a constant relaxation time, on r²SCAN's bands with spin–orbit coupling and without rVV10", "program": "The DFT code and BoltzTraP2 26.3.1", "known_error": "In our tests on 18 doped crystals with gaps under 1 eV in r²SCAN, it missed 76 measured coefficients by 24 μV/K in the median, and nine in ten by under 100."}, "notes": ["BoltzTraP2 interpolated the bands from 54 k-points that symmetry leaves distinct, and misses further points near the edges by about 1 meV.", "The undoped values hang on the gap, and the coefficient above all on the assumption that electrons and holes have the same relaxation time. At 300 K they hold only for a perfect crystal, since a real one's defects can outnumber so few carriers.", "Each mass is that of one parabolic band with as many holes and the same conductivity or Seebeck coefficient. Those are of the holes alone, and count the undoped crystal's own among them.", "While one sign of carrier conducts, the coefficient depends on how the relaxation time changes with energy, and not on its length. The second set of values has scattering in proportion to the density of states, which in doped crystals missed measurements by more, nearly always falling short, and sometimes had the wrong sign.", "Doping only moves the Fermi level in the static crystal's bands, which is crude at 10²¹ per cm³. Phonon drag and polarons are left out, and whether the crystal can be so doped or so heated isn't calculated.", "The remaining notes are on the crystal's structure and ground state.", "Without spin–orbit coupling, a narrow gap in r²SCAN+rVV10 of a compound of Sb, Te, Hg or Tl can be too wide as well as too narrow."], "caution": "Some of these results are doubtful; see the notes after them.", "structure": {"cell": {"a": 5.162}, "sites": [["Sr", "3c", 0, 0.5, 0.5], ["Sb", "1a", 0, 0, 0], ["N", "1b", 0.5, 0.5, 0.5]], "relaxed_in": "r²SCAN+rVV10", "starting_structure": "a calculated one from the Materials Project"}, "values": {"net_doping_per_cm3": [1e+18, 1e+19, 1e+20, 1e+21], "seebeck_coefficient_microvolt_per_K": {"300 K": [411, 224, 99, 37], "600 K": [436, 345, 179, 76], "900 K": [-18, 323, 243, 115]}, "seebeck_coefficient_with_scattering_by_density_of_states_microvolt_per_K": {"300 K": [336, 151, 32, 3], "600 K": [324, 248, 88, 11], "900 K": [-133, 184, 137, 26]}, "conductivity_over_relaxation_time_1e18_per_ohm_m_s": {"300 K": [0.071, 0.68, 5.3, 35], "600 K": [0.064, 0.55, 4.9, 34], "900 K": [0.32, 0.54, 4.3, 32]}, "undoped_seebeck_coefficient_microvolt_per_K": {"300 K": -138, "600 K": -108, "900 K": -92}, "undoped_seebeck_coefficient_with_scattering_by_density_of_states_microvolt_per_K": {"300 K": -175, "600 K": -184, "900 K": -182}, "undoped_conductivity_over_relaxation_time_1e18_per_ohm_m_s": {"300 K": 9.5e-05, "600 K": 0.035, "900 K": 0.33}, "undoped_carriers_of_each_sign_per_cm3": {"300 K": 560000000000000.0, "600 K": 2.5e+17, "900 K": 2.7e+18}, "fermi_level_below_the_valence_band_top_eV": {"300 K": [-0.06, 0.01, 0.12, 0.35], "600 K": [-0.18, -0.06, 0.08, 0.33], "900 K": [-0.26, -0.16, 0.03, 0.3]}, "conductivity_mass_in_electron_masses": {"300 K": [0.39, 0.41, 0.53, 0.8], "600 K": [0.51, 0.51, 0.58, 0.83], "900 K": [0.61, 0.62, 0.66, 0.88]}, "seebeck_mass_in_electron_masses": {"300 K": [0.53, 0.55, 0.76, 1.2], "600 K": [0.72, 0.74, 0.86, 1.3], "900 K": [0.92, 0.92, 1.0, 1.4]}, "highest_power_factor_over_relaxation_time_1e10_W_per_m_K2_s": {"300 K": 5.7, "600 K": 20, "900 K": 42}, "doping_at_that_power_factor_per_cm3": {"300 K": 2e+20, "600 K": 1e+21, "900 K": 1e+21}, "seebeck_coefficient_at_that_power_factor_microvolt_per_K": {"300 K": 73, "600 K": 76, "900 K": 115}, "with_a_coefficient_of_at_least_100_microvolt_per_K": {"highest_power_factor_over_relaxation_time_1e10_W_per_m_K2_s": {"300 K": 5.2, "600 K": 19}, "doping_at_that_power_factor_per_cm3": {"300 K": 1e+20, "600 K": 5e+20}, "seebeck_coefficient_at_that_power_factor_microvolt_per_K": {"300 K": 100, "600 K": 100}}, "gap_of_these_bands_eV": 0.5}, "ground_state": {"method": "r²SCAN+rVV10", "program": "dft", "energy_above_hull_meV_per_atom": 0, "magnetic_order": "none"}, "notes_on_the_results": {"notes": ["The undoped crystal's own electrons and holes change the coefficient by 10 μV/K or more up to 10¹⁸ per cm³ at 600 K and up to 10¹⁹ at 900 K, and the second set's often at heavier doping and lower temperature too. Those values, of which some even have their sign reversed, hang on the gap, and on giving electrons and holes the same relaxation time. r²SCAN usually makes a gap too narrow. HSE06 gives these bands a gap of 0.86 eV.", "The bands have a gap of 0.50 eV, against a gap of 0.55 eV without spin–orbit coupling.", "Within 0.3 eV of their top, the valence bands have maxima at Γ (one valley, shared by 2 bands) and at Γ (one valley, 0.10 eV lower).", "The highest power factor is sought among the dopings of 10¹⁷ to 10²¹ per cm³ that give the coefficient the carriers' own sign, and leave the Fermi level within 0.5 eV of the gap. At 600 and 900 K it is still rising at one of those limits. At 300 and 600 K its coefficient is under 100 μV/K in size, so the carriers' own conduction of heat would leave a poor thermoelectric.", "The remaining notes are on the crystal's structure and ground state.", "Learned potentials relaxed some other structures of this formula and put them higher, and DFT didn't calculate them, so one may still be lower."]}, "run_times": {"this_property": ["r²SCAN single point, 2 runs (5 atoms): 4 s (5×5×5 k-mesh) and 8 s (7×7×7 k-mesh) on 4 vCPUs (AMD EPYC).", "r²SCAN single point with band energies, 2 runs (5 atoms, 256 k-points): 6 s (bands at 2 k-points) and 10 s (bands at 44 k-points) on 4 vCPUs (AMD EPYC).", "r²SCAN+SOC single point with band energies, 4 runs (5 atoms, 128 k-points): from 10 s (bands at 18 k-points) to 19 s (bands at 20 k-points) on 4 vCPUs, summing to 56 s.", "BoltzTraP2, band interpolation and Boltzmann transport (5 atoms, 11 bands, 54 irreducible k-points): 7 s on 4 vCPUs (AMD EPYC).", "BoltzTraP2, band interpolation and search for valleys (5 atoms, 11 bands, 54 irreducible k-points): 6 s on 4 vCPUs (AMD EPYC).", "Together these used 6.5 vCPU-minutes."]}}